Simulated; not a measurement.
{"formula": "LaFeF6", "space_group": "Fm-3m", "property": "magnetic ground state among collinear orders", "method": {"name": "r²SCAN+U (U = 2.5 eV on Fe)", "program": "dft", "known_error": "On oxides and halides with a U in our tests, it told rightly whether a magnet has a net moment or is an antiferromagnet in 158 of 184, missed measured ordered moments by 0.3 μB on average, and gave an order to 10 of 11 that really have none. Its competing phases and elements may have used any of our builds. Put on one zero, their energies agreed within 0.13 meV per atom in nine of ten, but about one magnetic run in fifty ended in another state."}, "notes": ["The moments are spins alone, and a site's is that within a sphere whose radius is about 0.4 of its atom's shortest bond.", "In our tests on five chlorides and bromides, the gap in r²SCAN with a U was up to 1.5 eV too narrow. We have tested no fluoride, whose gap may be several eV too narrow."], "caution": "Some of these results are doubtful; see the notes after them.", "structure": {"cell": {"a": 8.541}, "sites": [["La", "4a", 0, 0, 0], ["Fe", "4b", 0.5, 0.5, 0.5], ["F", "24e", 0.2731, 0, 0]], "relaxed_in": "r²SCAN+U (U = 2.5 eV on Fe)", "starting_structure": "a calculated one from the Alexandria database"}, "values": {"magnetic_order": "antiferromagnetic", "kind_of_order_is_decided_in_this_method": true, "net_moment_μB_per_formula_unit": 0.0, "site_moments_μB": {"Fe": [4.12, -4.12], "F": [0.08, -0.08]}, "list_of_orders": [{"order": "the ground state's order (spins opposed in half of the Fe–Fe pairs at 6.04 Å)", "energy_meV_per_magnetic_atom": -2.0}, {"order": "spins opposed in 2/3 of the Fe–Fe pairs at 6.04 Å", "energy_meV_per_magnetic_atom": -0.4}, {"order": "parallel spins", "energy_meV_per_magnetic_atom": 0}, {"order": "no moments", "energy_meV_per_magnetic_atom": 3711}]}, "ground_state": {"method": "r²SCAN+U", "program": "dft", "energy_above_hull_meV_per_atom": 99}, "notes_on_the_results": {"notes": ["By their coarse meshes of k-points, the list's energies can be several meV off.", "Spins are opposed in half of the Fe–Fe pairs at 6.04 Å and in all at 8.54 Å. The spins form alternating (111) layers, 4.9 Å apart. With its spins parallel, the net moment is 5.00 μB per formula unit, which counts the spin outside the spheres too.", "This is the lowest state found from four collinear starts. The list's distances and energies, per Fe, are from rougher runs with fewer k-points, on the structure relaxed from parallel spins. With the full k-points, and relaxed only where that promised a gain, this state lies 2.0 meV per Fe below parallel spins. Relaxing this order promised next to no gain, so its structure is the one to which the parallel start relaxed. In the list, the state at +3711 is a metal."]}}